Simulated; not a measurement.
{"formula": "MnAl", "space_group": "P4/mmm", "property": "core-level binding energy in X-ray photoemission", "of": {"line": "Al 2p3/2"}, "method": {"name": "HSE06 without the valence electrons' spin–orbit coupling, with a core electron lifted to the Fermi level on one atom in a supercell of 32 atoms, and the valence electrons relaxed (ΔSCF)", "program": "dft", "known_error": "In our tests without moments, this calculation in HSE06 missed 25 measured lines of B to Ti by 0.45 eV on average, mostly on the low side."}, "notes": ["The spins were started in the crystal's antiferromagnetic order.", "The energies are the calculation's own, with no measured line to set their scale. In the supercell, the DFT code's search for a lower state of the electrons was off. Satellites, vibrations and surfaces are left out.", "The remaining notes are on the crystal's structure and ground state.", "r²SCAN can give a metal moments that are too large, or that the real one lacks, and can choose the wrong order.", "r²SCAN's large moments on Mn made several metals' volumes over 5% too large in our tests."], "values": {"binding_energy_from_the_fermi_level_eV": 72.26, "counted_from": "the Fermi level"}, "structure": {"cell": {"a": 2.786, "c": 3.578}, "sites": [["Mn", "1a", 0, 0, 0], ["Al", "1d", 0.5, 0.5, 0.5]], "relaxed_in": "r²SCAN", "starting_structure": "a calculated one from the Materials Project"}, "ground_state": {"method": "r²SCAN", "program": "dft", "energy_above_hull_meV_per_atom": 0, "magnetic_order": "antiferromagnetic"}, "notes_on_the_results": {"notes": ["The same calculation in plain r²SCAN gives 73.76 eV. Part of that difference is the core's own, and alike in all of the element's crystals."]}, "run_times": {"this_property": ["HSE06 single point (4 atoms, 600 k-points, spin-polarised): 71 s on 16 vCPUs (AMD EPYC).", "HSE06 ΔSCF core-level binding energy from a ground state and a core-hole run (32 atoms, 75 k-points, spin-polarised): 27 min on 16 vCPUs (AMD EPYC).", "r²SCAN single point (4 atoms, 600 k-points, spin-polarised): 7 s on 4 vCPUs (AMD EPYC).", "r²SCAN ΔSCF core-level binding energy from a ground state and a core-hole run (32 atoms, 75 k-points, spin-polarised): 70 s on 16 vCPUs (AMD EPYC).", "Together these used 7.8 vCPU-hours."]}}